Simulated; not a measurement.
{"formula": "LiAg", "space_group": "Pm-3m", "property": "electron–phonon coupling and superconductivity", "method": {"name": "Harmonic phonons and their coupling to the electrons by linear response in r²SCAN, without spin–orbit coupling, and then the isotropic Eliashberg equations, with an assumed μ* of 0.13, the conventional value (arXiv:cond-mat/9604124), which we take at the phonons' root mean square energy", "program": "dft", "known_error": "In our tests on 39 superconductors it gave 0.3 to 5.5 times the measured transition temperature, and typically 1.3 times, on 20 its λ was typically 1.5 times the value inferred from experiment, and a few metals that hardly superconduct, or don't, got transitions of up to 12 K."}, "notes": ["The mesh of phonons stands for a supercell 13 Å wide. The electrons' smearing of 0.4 eV, with which the phonons were calculated, can hide a weak charge-density wave. For the sums over the Fermi surface, the phonons and their coupling were interpolated onto a much denser mesh.", "A transition temperature of zero means that none was found down to 0.1 K.", "Our own script gets the gap at 0 K, which is Δ and not 2Δ, from the isotropic transition by Mitrović's fit, the coherence length from that gap, and the penetration depth from λ and the plasma energy, as means over directions for a crystal without defects.", "The remaining notes are on the crystal's structure and ground state.", "A real form can lie above another if it is made at high pressure or temperature. DFT can also misrank two forms, as r²SCAN puts rutile above anatase, and hcp Co above bcc."], "caution": "Some of these results are doubtful; see the notes after them.", "values": {"electron_phonon_coupling_lambda": 0.41, "lambda_by_the_element_that_moves": {"Li": 0.09, "Ag": 0.31}, "three_lowest_branches_share_of_lambda_percent": 79, "most_strongly_coupled_share_of_the_zone_that_gives_half_of_lambda_percent": 32, "superconducting_temperature_K": 0.15, "superconducting_temperature_at_other_mu_star_K": {"0.10": 0.34, "0.16": 0}, "superconducting_temperature_anisotropic_K": 0.18, "superconducting_temperature_by_mcmillans_formula_K": 0.2, "superconducting_temperature_by_allen_and_dynes_formula_K": 0.21, "superconducting_gap_meV": 0.023, "london_penetration_depth_nm": 30, "coherence_length_nm": 7400, "sommerfeld_coefficient_with_phonon_enhancement_mJ_per_K2_per_mol_of_formula_units": 1.8, "states_of_both_spins_at_fermi_level_per_eV_per_atom": 0.27, "plasma_energy_eV": 7.7, "root_mean_square_fermi_speed_1e6_m_per_s": 1.14, "coupling_weighted_logarithmic_mean_phonon_energy_meV": 8.6, "coupling_weighted_root_mean_square_phonon_energy_meV": 20, "lambda_times_mean_square_phonon_energy_meV2": 160, "phonon_energy_below_which_half_of_lambda_lies_meV": 7.7, "highest_phonon_energy_meV": 46}, "structure": {"cell": {"a": 3.143}, "sites": [["Li", "1a", 0, 0, 0], ["Ag", "1b", 0.5, 0.5, 0.5]], "relaxed_in": "r²SCAN", "starting_structure": "a measured one from the Crystallography Open Database"}, "ground_state": {"method": "r²SCAN", "program": "dft", "energy_above_hull_meV_per_atom": 11, "magnetic_order": "none"}, "notes_on_the_results": {"notes": ["The anisotropic transition temperature is from equations that let the gap vary over the Fermi surface, and follow the density of states away from the Fermi level. At a quarter of that temperature, the middle 90% of the states at the Fermi level have gaps of 0.015 to 0.032 meV, a spread of 67% of their mean. With a transition under 1 K, that spread is unsure, and isn't among the values.", "With an eighth of the points on the mesh for the Fermi surface, λ comes out 3% higher, and the transition within 0.1 K. The full mesh's density of states is within 3% of the converged one. The phonons' own mesh wasn't refined. At q = (0.5, 0, 0) and q = (0.5, 0.5, 0) in the reciprocal axes of the cell that is given, where a distortion would double the primitive cell, the phonons are merely interpolated, so an instability there could be missed.", "The remaining notes are on the crystal's structure and ground state.", "The crystal lies 11 meV per atom above another structure of this formula, one from Alexandria in space group I4_1/amd."]}, "run_times": {"this_property": ["r²SCAN single point (2 atoms, 7×7×7 k-mesh): 3 s on 4 vCPUs (Intel Xeon Platinum 8375C).", "r²SCAN relaxation (2 atoms, 2,916 k-points, 5 steps): 4 s on 4 vCPUs (Intel Xeon 6975P-C).", "r²SCAN relaxation (2 atoms, 6,912 k-points, 4 steps): 3 s on 16 vCPUs (AMD EPYC).", "r²SCAN DFPT electron–phonon coupling with its ground state, Boltzmann resistivity and Eliashberg equations (2 atoms, 1,458 k-points, 54-point q-mesh, 21,296-point fine k- and q-mesh): 1.9 min on 16 vCPUs (AMD EPYC).", "Together these used 32 vCPU-minutes."]}}